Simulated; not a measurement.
{"formula": "TiFe4Au", "space_group": "F-43m", "property": "Bader charges", "method": {"name": "r²SCAN, with Bader's analysis of the density", "program": "our DFT code", "known_error": "In our tests on over 100 crystals, our DFT code's and VASP's mean charges of an element differed by 0.01 e in the median, and by about 0.3 e at most, in perchlorates, where our DFT code's match a calculation with all the electrons."}, "notes": ["A Bader charge is not an oxidation state: in a salt it's usually smaller, and in an alloy it also counts how the atoms share the space.", "Our own script averages the atoms' charges, and gives any maximum of the density on a bond between two like atoms of a non-metal or metalloid to those atoms.", "Electrons between the atoms, as in an electride, count as an atom's unless the density has a maximum there.", "The values leave out spin–orbit coupling.", "The remaining notes are on the crystal's structure and ground state.", "r²SCAN puts the magnetic metals Cr, Fe and Co too low in energy beside many of their compounds, so one that has been made can seem unstable, most of all where that element is among its competing phases.", "r²SCAN can give a metal moments that are too large, or that the real one lacks, and can choose the wrong order."], "values": {"mean_charges_e": {"Ti": 1.4, "Fe": -0.1, "Au": -1.01}, "mean_basin_volumes_Å3": {"Ti": 10.4, "Fe": 12.4, "Au": 20.6}}, "structure": {"cell": {"a": 6.859}, "sites": [["Ti", "4a", 0, 0, 0], ["Fe", "16e", 0.6263, 0.6263, 0.6263], ["Au", "4c", 0.25, 0.25, 0.25]], "relaxed_in": "r²SCAN", "starting_structure": "a calculated one from the Alexandria database"}, "ground_state": {"method": "r²SCAN", "program": "our DFT code", "energy_above_hull_meV_per_atom": 69, "magnetic_order": "ferrimagnetic"}, "run_times": {"this_property": ["Our DFT code, r²SCAN single point with Bader charges (6 atoms, 10×10×10 k-mesh, spin-polarised): 54 s on 4 vCPUs (AMD EPYC)."]}}